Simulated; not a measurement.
{"formula": "Co5Ge3", "space_group": "Cmmm", "property": "surface energy and work function", "of": {"face": "(0 0 1)", "terminations": ["Co2Ge2, with Co3Ge at 1.90 Å beneath it as cut", "Co3Ge, with Co2Ge2 at 1.91 Å beneath it as cut"]}, "method": {"name": "r²SCAN on a slab", "program": "dft", "known_error": "In our r²SCAN tests on four faces of Fe and Ni, work functions were 0.25 to 1.0 eV too low, and Fe's mean surface energy matched measurement; other magnets' are untested."}, "notes": ["The slab was started in the crystal's magnetic order, and no other was tried at the face.", "The surface stress is rough: in our test on one face of a metal, it went from 0.8 to 1.9 N/m with the mesh and the thickness.", "The moments are sizes, for each element's outermost atoms, however deep those lie. Each is within a sphere whose radius is about 0.4 of its atom's shortest bond, so a change in that bond at the face changes the value by that alone.", "The cut breaks 33.0 Co–Ge (2.32 to 2.52 Å) and 24.8 Co–Co (2.68 to 2.69 Å) bonds per nm², for the two new faces together.", "The slab's two sides differ, so its energy and stress are their means, and any pair of numbers is in the order of the terminations.", "The slab is bare and stoichiometric. A learned potential (PET-OMat) chose its cut and starting positions, from which r²SCAN relaxed it, with its middle held. A reconstruction may have been missed, and no other thickness was tried.", "The remaining notes are on the crystal's structure and ground state.", "r²SCAN puts the magnetic metals Cr, Fe and Co too low in energy beside many of their compounds, so one that has been made can seem unstable, most of all where that element is among its competing phases.", "r²SCAN can give a metal moments that are too large, or that the real one lacks, and can choose the wrong order."], "caution": "The crystal's structure or ground state is in some doubt; see the notes after the results.", "values": {"mean_surface_energy_J_per_m2": 1.68, "work_function_eV": [4.56, 4.85], "mean_tensile_surface_stress_averaged_over_directions_N_per_m": 3.7, "outer_atoms_move_out_from_slab_middle_A": [{"Co": 0.0, "Ge": 0.1}, {"Co": -0.04, "Ge": 0.28}], "moment_within_spheres_of_topmost_atoms_μB": [{"Co": 1.35}, {"Co": 1.79}], "their_moment_within_spheres_in_the_crystal_μB": [{"Co": 0.0}, {"Co": 1.32}]}, "structure": {"cell": {"a": 6.437, "b": 7.53, "c": 3.809}, "sites": [["Co", "2a", 0, 0, 0], ["Co", "4e", 0.25, 0.25, 0], ["Co", "4h", 0.2936, 0, 0.5], ["Ge", "2b", 0.5, 0, 0], ["Ge", "4j", 0, 0.2059, 0.5]], "relaxed_in": "r²SCAN", "starting_structure": "a calculated one from the Alexandria database", "slab": {"atoms": 32, "thickness_A": 15.2, "surface_cell": {"a": 4.95, "b": 4.95, "gamma": 99.0}}}, "ground_state": {"method": "r²SCAN", "program": "dft", "energy_above_hull_meV_per_atom": 97, "magnetic_order": "antiferromagnetic"}, "notes_on_the_results": {"notes": ["The remaining notes are on the crystal's structure and ground state.", "Another structure of this formula, one built by analogy with a form of Ni₅Ge₃, in space group C2/c, lies 19 meV per atom below the crystal."]}, "run_times": {"this_property": ["The learned potential PET-OMat, first guess at the structure, which DFT may not use (16 atoms): 14 s on 4 vCPUs (AMD EPYC).", "The learned potential PET-OMat, screening and relaxations of candidate slabs, 3 runs (at most 96 atoms): from 35 s (1 face) to 3.1 min (12 faces) on 16 vCPUs (Intel Xeon), summing to 5.0 min.", "r²SCAN relaxation in a fixed cell, 4 runs (spin-polarised, cell with vacuum): from 5.0 min (32 atoms, 64 k-points, 6 steps) to 12 min (48 atoms, 32 k-points, 5 steps) on 16 vCPUs (Intel Xeon), summing to 38 min.", "r²SCAN single point, 7 runs (spin-polarised): from 72 s (16 atoms, 1,089 k-points) to 13 min (48 atoms, 66 k-points, cell with vacuum) on 16 vCPUs, summing to 37 min.", "Together these used 21 vCPU-hours.", "These runs were for 4 cuts of its faces together."]}}